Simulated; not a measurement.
{"formula": "Ca2MgMoO6", "space_group": "P2_1/c", "property": "band gap", "method": {"name": "HSE06, without phonons or spin–orbit coupling, but for the values that name the coupling", "program": "dft", "known_error": "In our tests on 25 oxides of early transition metals to which it gave 2 to 4 eV, HSE06 missed the measured gap, mostly an edge of absorption, by 0.4 eV on average, and was usually too wide."}, "notes": ["HSE06's band edges were sought on its k-mesh, at points where the ground state's bands lie at or near their edges, and where its own levels pointed to a narrower gap. So a place that symmetry doesn't fix is usually taken from those bands, and is only rough.", "Coordinates of k are in the reciprocal axes of the conventional cell."], "values": {"band_gap_eV": 3.94, "gap_type": "indirect", "valence_top_at": "near k = (0.38, 0, −0.57)", "conduction_bottom_at": "Γ", "least_direct_gap_eV": 4.02, "least_direct_gap_at": "Γ", "band_gap_with_spin_orbit_eV": 3.93}, "structure": {"cell": {"a": 5.39, "b": 5.551, "c": 9.378, "beta": 124.97}, "sites": [["Ca", "4e", 0.236, 0.0523, 0.7479], ["Mg", "2a", 0, 0, 0], ["Mo", "2d", 0.5, 0, 0.5], ["O", "4e", 0.1698, 0.195, 0.4563], ["O", "4e", 0.2592, 0.716, 0.4511], ["O", "4e", 0.348, 0.0272, 0.2595]], "relaxed_in": "r²SCAN", "starting_structure": "a calculated one from the Alexandria database"}, "ground_state": {"method": "r²SCAN", "program": "dft", "energy_above_hull_meV_per_atom": 0, "band_gap_eV": 2.94, "magnetic_order": "none"}, "notes_on_the_results": {"notes": ["The gap with spin–orbit coupling is HSE06's, less the 0.01 eV that the coupling takes from the gap in r²SCAN on this structure."]}, "run_times": {"this_property": ["HSE06 single point with band energies (20 atoms, 54 k-points, bands at 9 k-points): 50 s on 16 vCPUs (AMD EPYC).", "r²SCAN+SOC single point with band energies (20 atoms, 36 k-points, with a search for the band edges over many further k-points): 11 s on 16 vCPUs (AMD EPYC).", "Together these used 16 vCPU-minutes.", "Of these, the runs added for a study of the band edges with spin–orbit coupling (methods run: r²SCAN+SOC) used 2.9 vCPU-minutes.", "A calculation may also rest on runs that weren't added for it."]}}